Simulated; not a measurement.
{"formula": "AgCd2InSe4", "space_group": "I-42m", "property": "point defect", "of": {"defect": "Y on Cd's site"}, "method": {"name": "HSE06 supercell at one k-point, with the atoms held where r²SCAN+rVV10 left them after a search in PBEsol, and corrected for its size", "program": "VASP 6.6.1, with our DFT code for the band gap and the permittivities, and pydefect 0.10.1 for the correction", "known_error": "Twenty donors' levels were 0.13 eV from measured ones on average, but the eight deeper than 0.1 eV were 0.3 off and the worst 1.2."}, "notes": ["Charges from +1 to −1 were calculated, in a supercell of 48 atoms whose images lie 11.4 Å apart. There, at one mean-value k-point, away from Γ, VASP relaxed nine defect structures with PBEsol, and then, with r²SCAN+rVV10, the best at each charge that the defect held. A relaxation stops, often at its first step in the second functional, once it is predicted to gain under 4 meV more in the first or 8 meV in the second, and that gain is counted. One that runs out of steps may have up to 50 meV left. The size correction (after Kumagai and Oba) uses a static permittivity of 10.4 to 10.6 by axis.", "Only the nearest neighbours are listed, so longer bonds may be left out.", "A shallow level's depth isn't the hybrid's own, since the model takes its mass and permittivity from the study in r²SCAN.", "The remaining notes are on the crystal's structure and ground state.", "r²SCAN+rVV10 puts Cu's and Ag's filled d levels too high, so such a compound's gap is typically 0.6 to 1.1 eV too narrow, and can close."], "caution": "Some of these results are doubtful; see the notes after them.", "values": {"host_band_gap_eV": 1.19, "stable_charges": [1, 0], "transition_levels": [{"charges": "+1/0", "above_valence_band_eV": 1.18, "below_conduction_band_eV": 0.01, "kind": "shallow donor"}]}, "structure": {"cell": {"a": 6.115, "c": 11.978}, "sites": [["Ag", "2a", 0, 0, 0], ["Cd", "4d", 0, 0.5, 0.25], ["In", "2b", 0, 0, 0.5], ["Se", "8i", 0.2468, 0.2468, 0.3769]], "relaxed_in": "r²SCAN+rVV10", "starting_structure": "a calculated one from the Alexandria database"}, "ground_state": {"method": "r²SCAN+rVV10", "program": "our DFT code", "energy_above_hull_meV_per_atom": 1, "magnetic_order": "none"}, "notes_on_the_results": {"notes": ["VASP then ran HSE06 on two of the defect's structures and on the perfect cell, with the atoms held. Those are the states that were stable in r²SCAN or might become so, and the hybrid hasn't tested any other charge. The valence-band top is the perfect cell's highest level, moved by r²SCAN's step from its k-point to the true top, and the gap of 1.2 eV is HSE06's by our DFT code.", "As the Fermi level rises through the gap, the defect's charge goes from +1 to 0. (+1/0) is shallow: no deeper state of its electron was found, and a hydrogen-like model with a calculated band mass of 0.1 free-electron masses binds it by roughly 0.013 eV. No negative state was found to be stable in the gap.", "Counting from the valence-band top, the study from r²SCAN+rVV10's energies, in the same gap, has (+1/0) shallow, about 0.013 eV from the conduction-band bottom by a hydrogen-like model.", "At a charge of +1, it has 4 Se at 2.72 Å, where Cd had 4 Se at 2.64 Å.", "In HSE06 some of the charge is in a band at a charge of 0, so that state is left out.", "At a charge of −1 the extra electrons spread widely from each of the search's usual starting structures that settled in PBEsol, whose conduction band lies too low. So four distorted starting structures were relaxed again at a k-point where that band lies 0.62 eV higher. The lowest structure that kept those electrons localised was relaxed in r²SCAN+rVV10 at the usual k-point, and kept them there too.", "These further numbers aren't settled. A state at a charge of 0 isn't counted, since some of the charge is in a band. If it is counted, then by HSE06's own states, at +1 and 0, (+1/0) lies 0.82 eV inside the conduction band. The energy of so spread an electron depends on the cell. At its one k-point, the perfect crystal's lowest empty level lies 1.08 eV above the conduction-band bottom, and the electron gains up to 0.10 eV by exchange with itself."]}, "run_times": {"this_property": ["Our DFT code, r²SCAN single point, 2 runs (8 atoms): 6 s (75 k-points) and 12 s (200 k-points) on 4 vCPUs (Intel Xeon 6975P-C).", "Our DFT code, r²SCAN single point with band energies, 3 runs (8 atoms): from 8 s (75 k-points, bands at 4 k-points) to 14 s (5×5×5 k-mesh, bands at 70 k-points) on 4 vCPUs, summing to 31 s.", "Our DFT code, HSE06 single point (8 atoms, 75 k-points): 36 s on 16 vCPUs (AMD EPYC).", "Our DFT code, r²SCAN DFPT Γ-point phonons, permittivity and Born charges with their ground state (8 atoms, 200 k-points, further k-points of its own for the field's response): 4.3 min on 4 vCPUs (Intel Xeon 6975P-C).", "pydefect, finite-size charge corrections, 11 runs: 2 to 3 s each on 4 vCPUs, summing to 23 s.", "Its runs, timed or not, include those on the perfect crystal, and the semilocal search for the defect's structures."]}}